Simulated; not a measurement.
{"material": "amorphous Si₇₈B₁₃Al₉ oxynitride with 10% N", "nominal_atomic_percent": {"Al": 3.21, "B": 4.64, "N": 6.43, "O": 57.86, "Si": 27.86}, "how_its_cells_were_made": "The learned potential PET-MAD-S 1.6 cooled 6 melts of about 98 atoms (starting temperature 4300 to 4400 K) at 120 K/ps, with its pressure corrected to DFT's, to 45% of their starting temperature, and then to 300 K in a few ps. VASP, in r²SCAN+rVV10 without spin, then relaxed each glass's atoms and volume at 0 K. Springs kept the hot anions from pairing. So fast a quench leaves more disorder than a real glass has, and the composition may really crystallise or unmix.", "caution": "Some of these results are doubtful; see the notes after them.", "cell": "Number 5 of 6. One cell's values scatter about the glass's.", "atoms_in_the_cell": {"Al": 3, "B": 5, "N": 6, "O": 57, "Si": 27}, "structure": {"method": "A learned potential's quench, last relaxed in r²SCAN+rVV10 by our DFT code.", "cubic_cell_side_angstrom": 11.255, "positions_angstrom": {"Al": [[6.02, 4.55, 6.92], [10.4, 0.94, 2.75], [9.72, 2.53, 4.74]], "B": [[1.6, 6.65, 9.33], [4.48, 8.75, 5.81], [8.16, 6.42, 7.09], [5.2, 10.79, 4.42], [6.11, 2.96, 9.1]], "N": [[9.69, 7.32, 10.48], [4.66, 9.55, 4.84], [0.36, 2.57, 9.23], [9.69, 2.63, 2.93], [2.52, 6.07, 1.51], [5.4, 1.48, 0.89]], "O": [[8.87, 10.23, 6.36], [1.6, 7.76, 6.48], [8.61, 2.58, 6.04], [8.51, 6.11, 1.3], [9.12, 0.7, 1.43], [6.38, 7.54, 2.01], [9.64, 9.56, 3.84], [5.45, 2.74, 3.28], [5.89, 9.96, 0.93], [4.97, 3.84, 5.78], [10.65, 7.49, 4.99], [0.7, 0.97, 2.02], [9.05, 6.06, 8.1], [2.78, 3.78, 9.21], [2.7, 1.15, 9.16], [7.33, 5.55, 6.51], [4.98, 5.09, 8.18], [8.11, 7.73, 6.66], [3.09, 5.7, 5.83], [0.09, 9.83, 5.86], [1.24, 3.55, 2.35], [11.23, 3.32, 5.04], [8.87, 9.63, 0.2], [7.2, 0.85, 7.54], [4.04, 5.71, 10.51], [4.29, 5.08, 3.58], [0.79, 5.46, 3.57], [8.39, 7.18, 3.7], [8.42, 9.12, 8.88], [2.1, 2.41, 0.12], [3.15, 1.77, 2.44], [9.01, 2.34, 8.74], [4.17, 7.89, 6.76], [4.87, 11.07, 10.04], [10.39, 7.7, 2.12], [4.94, 0.08, 3.2], [6.83, 5.15, 3.13], [2.01, 7.31, 10.4], [0.41, 6.15, 8.99], [9.75, 2.83, 0.02], [7.36, 0.39, 10.74], [2.68, 6.29, 8.36], [5.27, 4.21, 1.21], [6.48, 9.68, 7.23], [4.57, 0.18, 7.47], [7.53, 3.02, 1.35], [6.83, 3.29, 7.92], [6.9, 8.01, 10.75], [6.03, 0.26, 5.26], [10.16, 0.64, 4.55], [5.02, 2.21, 9.0], [6.54, 3.42, 10.28], [10.63, 8.06, 7.73], [9.97, 0.48, 10.21], [2.48, 3.53, 4.68], [11.1, 5.51, 0.97], [4.31, 7.95, 0.42]], "Si": [[3.72, 5.04, 9.11], [3.22, 6.75, 0.22], [8.41, 8.49, 10.38], [0.08, 8.25, 6.27], [1.79, 2.09, 1.65], [3.75, 4.48, 4.98], [1.88, 2.47, 9.73], [10.22, 6.91, 8.85], [4.73, 1.5, 2.49], [5.84, 8.34, 0.71], [2.88, 6.9, 6.8], [6.05, 11.2, 6.85], [1.16, 5.36, 1.95], [4.23, 0.8, 8.92], [1.05, 3.93, 4.07], [10.21, 2.1, 9.83], [9.03, 2.54, 1.43], [8.85, 11.22, 11.22], [8.07, 2.22, 7.49], [6.14, 3.01, 0.55], [9.98, 6.67, 0.86], [9.81, 7.93, 3.64], [8.01, 9.19, 7.31], [5.85, 0.06, 0.05], [7.5, 6.49, 2.53], [9.97, 10.4, 5.2], [5.47, 4.32, 2.82]]}}, "density": {"method": "The volume that VASP's r²SCAN+rVV10 gave after the learned potential's quench.", "known_error": "It was 4% from the measured density (root mean square) in 45 oxide glasses and dense films.", "g_per_cm3": 2.2}, "thermal_conductivity": {"method": "Calculated by the harmonic theory of Allen and Feldman, in r²SCAN+rVV10 without spin, by our plane-wave PAW DFT code. That relaxed the cell's atoms again at its volume, to 0.003 eV/Å, and found its force constants by perturbation theory, at 500 eV and Γ. They were interpolated to 4×4×4 wavevectors, with the long-ranged forces of the Born charges. A mode's diffusivity sums its couplings to the others by the heat flux, and we gave that sum's delta function a Gaussian's standard deviation of 1.6 meV, which is four spacings of the lower half of the modes. The modes have Bose–Einstein statistics, and the structure is frozen at every temperature. Anharmonicity, the long free paths of sound waves, any electrons' heat and a film's interfaces are left out.", "known_error": "It usually reads low, and it failed its check on films. For about 55 bulk oxide glasses at room temperature, it gave a median 0.8 of the measured value, and 0.65 to 1.1 for eight in ten. About a quarter of those were measured as diffusivities, which we multiplied by our own heat capacities. For 19 oxide and nitride films the median was 0.8 too, but that range was 0.5 to 1.6, and it predicted the changes between one laboratory's films no better than assuming none. In–Zn and In–Ga–Zn oxides read 0.45 to 0.75, and no oxide of Hf or Zr could be checked. Other temperatures are nearly unchecked, and the cold values can be much lower still, as Si₃N₄'s was at 100 K.", "at_300_k_w_per_m_k": 0.853, "along_x_y_and_z_at_300_k_w_per_m_k": [0.982, 0.635, 0.94], "by_temperature_w_per_m_k": {"100 K": 0.423, "150 K": 0.588, "200 K": 0.704, "250 K": 0.789, "300 K": 0.853, "400 K": 0.94, "500 K": 0.995, "600 K": 1.03}}, "dielectric_response": {"method": "Perturbation theory in r²SCAN+rVV10 by our DFT code, on a shifted 2×2×2 mesh, with the ions' part from the harmonic modes at Γ. One soft mode can dominate that part in a cell.", "known_error": "These weren't themselves checked against measurements. In 356 oxide cells both constants were a median 2% above those of a method in VASP, whose static constant erred by about 25% against measured oxides. That one was 1.6 to 1.8 times too high for five of nine films with much La or Zr, and only 0.4 to 0.6 of the four highest measured constants, those of Nb₂O₅, SrTa₂O₆, LaLuO₃ and a bismuth borate.", "electronic_dielectric_constant": 2.27, "static_dielectric_constant": 4.15, "mean_born_charges_e": {"Al": 2.65, "B": 2.13, "N": -1.85, "O": -1.64, "Si": 3.19}}, "notes_on_the_results": {"caution": ["In this cell, as last relaxed in r²SCAN+rVV10 by our DFT code, boron has only two neighbours within 2 Å at 1 of 5 sites. The learned potential's fast quench often leaves such atoms, which a real glass needn't have. In r²SCAN+rVV10, cells with them typically have a harmonic mode at 1,800 to 2,100 cm⁻¹, which cells without them lack."]}, "run_times": ["r²SCAN+rVV10 relaxation, perturbation theory with a field and Allen–Feldman sums in our DFT code (98 atoms): 383 s on 16 vCPUs (AMD EPYC)."]}